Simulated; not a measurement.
{"formula": "Ti4Nb3Al", "space_group": "P4/mmm", "property": "relaxed structure and formation energy", "method": {"name": "r²SCAN", "program": "dft", "known_error": "On alloys and other crystals with few anions or none in our tests, it missed measured formation enthalpies by 0.05 eV per atom and volumes by 1.5% on average. Its competing phases and elements may have used any of our builds. Put on one zero, their energies agreed within 0.13 meV per atom in nine of ten, but about one magnetic run in fifty ended in another state."}, "notes": ["A learned potential took the relaxation's first steps, and DFT finished it. No distortion of lower symmetry was looked for, except any that an order of spins or orbitals brings, so the crystal may be unstable against one.", "The hull is built from a list of measured and predicted phases of these elements, in the same method. Most of those were relaxed by a learned potential and then loosely by DFT, which in a few left the potential's cell as it was.", "In our tests the cohesive energies of 22 transition metals missed by 0.4 eV per atom on average, and a compound carries its elements' errors in proportion.", "The states at the Fermi level are averaged over about 0.1 eV.", "A label such as Nb1 counts that element's sites, in the structure's order.", "The formation energy is relative to ω-Ti (lower in r²SCAN than its usual form), bcc Nb and fcc Al.", "Our list of phases has no other structure of this formula, so none was compared.", "r²SCAN can give a metal moments that are too large, or that the real one lacks, and can choose the wrong order."], "values": {"formation_energy_eV_per_atom": -0.092, "energy_above_hull_meV_per_atom": 58, "cohesive_energy_eV_per_atom": 5.3, "band_gap_eV": 0.0, "states_at_fermi_level_per_eV_per_atom": 1.0, "unenhanced_sommerfeld_coefficient_mJ_per_K2_per_mol_of_atoms": 2.35, "density_g_per_cm3": 5.99, "volume_Å3_per_atom": 17.23, "magnetic_order": "antiferromagnetic", "kind_of_order_is_decided_in_this_method": true, "net_moment_μB_per_formula_unit": 0.0, "dimensions_of_bonding": 3, "is_polar": false, "nearest_neighbours_Å": {"Ti–Nb": 2.81, "Ti–Al": 2.83}, "neighbours": {"Ti": "6 Nb (4 at 2.81 and 2 at 2.83 Å), 2 Al at 2.83 Å and 6 Ti (5 at 3.24 and 1 at 3.31 Å)", "Nb1": "8 Ti at 2.81 Å and 6 Nb (4 at 3.24 and 2 at 3.28 Å)", "Nb2": "8 Ti at 2.83 Å, 4 Al at 3.24 Å and 2 Nb at 3.28 Å", "Nb3": "8 Ti at 2.81 Å, 4 Nb at 3.24 Å and 2 Al at 3.28 Å", "Al": "8 Ti at 2.83 Å and 6 Nb (4 at 3.24 and 2 at 3.28 Å)"}, "lowest_mixture_of_other_formulas": [{"formula": "Ti2NbAl", "space_group": "Cmcm", "share_of_atoms": 0.5, "formation_energy_eV_per_atom": -0.3, "structure_is_from": "the Materials Project"}, {"formula": "Nb", "share_of_atoms": 0.25}, {"formula": "Ti", "share_of_atoms": 0.25}], "energy_above_that_mixture_meV_per_atom": 58}, "structure": {"cell": {"a": 4.587, "c": 6.551}, "sites": [["Ti", "4i", 0, 0.5, 0.247], ["Nb", "1a", 0, 0, 0], ["Nb", "1b", 0, 0, 0.5], ["Nb", "1c", 0.5, 0.5, 0], ["Al", "1d", 0.5, 0.5, 0.5]], "relaxed_in": "r²SCAN", "before_relaxation": {"source": "a calculated one from the Alexandria database", "space_group": "P4/mmm", "cell": {"a": 4.561, "c": 6.59}, "sites": [["Ti", "4i", 0, 0.5, 0.2469], ["Nb", "1a", 0, 0, 0], ["Nb", "1b", 0, 0, 0.5], ["Nb", "1c", 0.5, 0.5, 0], ["Al", "1d", 0.5, 0.5, 0.5]]}}, "run_times": {"relaxation_and_ground_state": ["The learned potential PET-MAD, first guess at the structure, which DFT may not use (8 atoms): 13 s on 4 vCPUs (AMD EPYC).", "r²SCAN single point, 16 runs (8 atoms): from 7 s (392 k-points, light settings) to 44 s (640 k-points, spin-polarised) on 4 vCPUs (AMD EPYC), summing to 4.7 min.", "r²SCAN single point (16 atoms, 196 k-points, spin-polarised, light settings): 13 s on 16 vCPUs (AMD EPYC).", "r²SCAN relaxation, 3 runs (8 atoms, spin-polarised): from 13 s (294 k-points, 7 steps) to 16 s (256 k-points, 6 steps) on 16 vCPUs (AMD EPYC), summing to 44 s.", "r²SCAN relaxation (8 atoms, 256 k-points, 5 steps): 15 s on 4 vCPUs (AMD EPYC).", "r²SCAN single point with band energies (8 atoms, 640 k-points, bands at 157 k-points, spin-polarised): 19 s on 16 vCPUs (AMD EPYC).", "Together these used 41 vCPU-minutes."]}}